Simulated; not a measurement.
{"series": "added Cl (1/8 for each (1×1) cell), on bare fcc (110) faces of the class: metal", "what_changes": "the material, and with it the slab's cell and thickness", "about": "These values are gathered from the members' own records, and the series may have further members that aren't given here. A pair of members is compared in the methods that have both. The methods disagree on it if two put it in opposite orders, each by more than any stated margin, and it's otherwise too close to tell if one is within that margin. Signs are counted likewise. A percentage is null where the mean size is within the margin. Agreement between methods doesn't show that they're right.", "quantities": [{"quantity": "the mean energy of 1/2 Cl₂(g) → Cl(surface), in eV", "methods_and_checks": ["r²SCAN+rVV10, on the lowest structures that a search on learned potentials and DFT's relaxations found. A mean or a change counts from the starting surface. RPBE and rev-vdW-DF2 are single points on the r²SCAN+rVV10 structures and lattice, and of those only rev-vdW-DF2 has dispersion. The cell keeps the untreated lattice, so a modified layer can be strained. Energies have no zero-point, thermal or spin–orbit terms, and none is a barrier. Against measurements, r²SCAN+rVV10 overbound atoms on metals by a mean 12% of their bonds (28% for halogens), where RPBE erred by 5%, and its shifts of levels were off by 38%. Both missed our marks."], "members": [{"member": "bare Al(110), at 1.1 per nm²", "note": "The added atoms lie on the surface, and break none of its back bonds.", "r²SCAN+rVV10": -2.57, "RPBE": -2.17, "rev-vdW-DF2": -2.37}, {"member": "bare Cu(110), at 1.4 per nm²", "note": "The added atoms lie on the surface, and break none of its back bonds.", "r²SCAN+rVV10": -2.54, "RPBE": -1.84, "rev-vdW-DF2": -2.18}, {"member": "bare Pd(110), at 1.2 per nm²", "note": "The added atoms lie on the surface, and break none of its back bonds. Its own record lists a doubt.", "r²SCAN+rVV10": -2.21, "RPBE": -1.54, "rev-vdW-DF2": -1.96}, {"member": "bare Pt(110), at 1.1 per nm²", "note": "The added atoms lie on the surface, and break none of its back bonds. Its own record lists a doubt.", "r²SCAN+rVV10": -2.16, "RPBE": -1.59, "rev-vdW-DF2": -1.99}], "agreement": {"margin": 0.03, "all methods": {"on_each_member's_sign": {"agree": 4, "disagree": 0}, "on_each_pair's_order": {"agree": 4, "disagree": 1, "too_close_to_tell": 1}}, "RPBE against r²SCAN+rVV10": {"on_each_member's_sign": {"agree": 4, "disagree": 0}, "on_each_pair's_order": {"agree": 4, "disagree": 1, "too_close_to_tell": 1}, "mean_difference": 0.585, "mean_absolute_difference_as_percent_of_the_mean_size": 24.7, "mean_absolute_difference_in_changes_between_members_as_percent_of_their_mean_size": 64.1}, "rev-vdW-DF2 against r²SCAN+rVV10": {"on_each_member's_sign": {"agree": 4, "disagree": 0}, "on_each_pair's_order": {"agree": 4, "disagree": 0, "too_close_to_tell": 2}, "mean_difference": 0.245, "mean_absolute_difference_as_percent_of_the_mean_size": 10.3, "mean_absolute_difference_in_changes_between_members_as_percent_of_their_mean_size": 39.7}}}, {"quantity": "the change of the work function, in eV", "methods_and_checks": ["r²SCAN+rVV10, on the lowest structures that a search on learned potentials and DFT's relaxations found. A mean or a change counts from the starting surface. RPBE and rev-vdW-DF2 are single points on the r²SCAN+rVV10 structures and lattice, and of those only rev-vdW-DF2 has dispersion. The cell keeps the untreated lattice, so a modified layer can be strained. Energies have no zero-point, thermal or spin–orbit terms, and none is a barrier. Against measurements, r²SCAN+rVV10 overbound atoms on metals by a mean 12% of their bonds (28% for halogens), where RPBE erred by 5%, and its shifts of levels were off by 38%. Both missed our marks."], "members": [{"member": "bare Al(110), at 1.1 per nm²", "r²SCAN+rVV10": 0.51, "RPBE": 0.51, "rev-vdW-DF2": 0.5}, {"member": "bare Cu(110), at 1.4 per nm²", "r²SCAN+rVV10": 0.47, "RPBE": 0.48, "rev-vdW-DF2": 0.44}, {"member": "bare Pd(110), at 1.2 per nm²", "note": "Its own record lists a doubt.", "r²SCAN+rVV10": 0.39, "RPBE": 0.36, "rev-vdW-DF2": 0.32}, {"member": "bare Pt(110), at 1.1 per nm²", "note": "Its own record lists a doubt.", "r²SCAN+rVV10": 0.17, "RPBE": 0.14, "rev-vdW-DF2": 0.08}], "agreement": {"margin": 0.03, "all methods": {"on_each_member's_sign": {"agree": 4, "disagree": 0}, "on_each_pair's_order": {"agree": 5, "disagree": 0, "too_close_to_tell": 1}}, "RPBE against r²SCAN+rVV10": {"on_each_member's_sign": {"agree": 4, "disagree": 0}, "on_each_pair's_order": {"agree": 5, "disagree": 0, "too_close_to_tell": 1}, "mean_difference": -0.0125, "mean_absolute_difference_as_percent_of_the_mean_size": 4.5, "mean_absolute_difference_in_changes_between_members_as_percent_of_their_mean_size": 13.6}, "rev-vdW-DF2 against r²SCAN+rVV10": {"on_each_member's_sign": {"agree": 4, "disagree": 0}, "on_each_pair's_order": {"agree": 6, "disagree": 0}, "mean_difference": -0.05, "mean_absolute_difference_as_percent_of_the_mean_size": 13.0, "mean_absolute_difference_in_changes_between_members_as_percent_of_their_mean_size": 25.5}}}]}